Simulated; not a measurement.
{"formula": "SrAu2(SO4)4", "space_group": "C2/c", "property": "refractive index and optical absorption", "method": {"name": "r²SCAN by independent particles, moved to HSE06's gap, without excitons, local fields, phonons or spin–orbit coupling", "program": "dft", "known_error": "In our tests on 54 crystals with direct gaps over 1.2 eV, it missed the refractive index measured below the gap by 3% on average, while Abbe numbers were about a quarter too high, and absorption near the edge was often only half the measured."}, "notes": ["Local fields, which are strong in a molecule or a molecular ion, would lower the index most along its bonds, and can halve the birefringence. If p, d or f levels of Au form a band edge, spin–orbit coupling mixes them, which can brighten a weak or forbidden transition, though not one that parity forbids, and can shrink the spread between polarisations.", "If this gap lies between the filled and the empty d levels of Au, excitations within that shell can absorb light far below it.", "The onsets share the error of HSE06's gap. In our one test on a compound with trivalent Cu, Ag or Au, the mixed-valent AgO, HSE06's gap was a few tenths of an eV narrower than the measured one, though it often overstates other metals' gaps between d levels.", "The remaining notes are on the crystal's structure and ground state.", "In our tests on compounds of Rh, Ir, Pd, Pt or Au with oxygen or a halogen, the gap in r²SCAN was typically 30 to 50% narrower than HSE06's, which may itself be too wide."], "caution": "Some of these results are doubtful; see the notes after them.", "values": {"refractive_index_at_long_wavelengths": 1.77, "electronic_permittivity": 3.12, "refractive_index_at_589_nm": 1.83, "refractive_index_at_589_nm_by_polarisation": {"perpendicular to the ab plane": 1.63, "along a": 1.89, "along b": 1.95}, "birefringence_at_long_wavelengths": 0.256, "birefringence_at_589_nm": 0.319, "abbe_number": 15, "onset_of_direct_absorption_at_1_per_μm_eV": 3.73, "onset_above_band_gap_eV": 0.22, "onset_of_direct_absorption_at_10_per_μm_eV": 4.1, "direct_absorption_at_589_nm_per_μm": 0, "efficiency_of_an_ideal_solar_cell_0.5_μm_thick_by_direct_absorption_percent": 0.5}, "structure": {"cell": {"a": 9.8, "b": 15.754, "c": 10.566, "beta": 115.29}, "sites": [["Sr", "4e", 0, 0.371, 0.25], ["Au", "4a", 0, 0, 0], ["Au", "4c", 0.25, 0.25, 0], ["S", "8f", 0.0672, 0.1948, 0.5337], ["S", "8f", 0.2056, 0.4436, 1.005], ["O", "8f", 0.0068, 0.1186, 0.4348], ["O", "8f", 0.0365, 0.2116, 0.8944], ["O", "8f", 0.0584, 0.2643, 0.4418], ["O", "8f", 0.1267, 0.0386, 0.9037], ["O", "8f", 0.1404, 0.428, 0.1013], ["O", "8f", 0.1439, 0.4886, 0.4053], ["O", "8f", 0.1928, 0.3653, 0.9143], ["O", "8f", 0.2119, 0.1768, 0.6465]], "relaxed_in": "r²SCAN", "starting_structure": "a calculated one from the Materials Project"}, "ground_state": {"method": "r²SCAN", "program": "dft", "energy_above_hull_meV_per_atom": 0, "magnetic_order": "none"}, "notes_on_the_results": {"notes": ["Every transition is moved up by 1.28 eV, which makes the least direct gap 3.56 eV, as in HSE06. The band gap in HSE06 is 3.50 eV, and without phonons nothing is absorbed between the two.", "The transition across r²SCAN's least direct gap, at Γ, is forbidden or nearly so: its Kane energy 2|p|²/m is under 0.01 eV. The first transition at that point whose mean Kane energy is 1 eV or more lies 0.89 eV higher.", "Some polarisation reaches 1 per μm at 3.71 eV, and at 3.97 eV all of them do, a spread of 0.26 eV. The first polarisation lies along a and the last nearly perpendicular to the ab plane, 82° apart.", "Up to 11 eV, the mean ε₂, smoothed, has peaks of 7.4 at 4.4 eV, 1.5 at 5.9 eV, 0.91 at 6.6 eV and 1.6 at 7.2 eV.", "Spin–orbit coupling, which is left out, widens the least direct gap by 0.07 eV, and may move the onsets by as much.", "In hindsight, the test on AgO probably shows no error of HSE06's."]}, "run_times": {"this_property": ["HSE06 single point with band energies (46 atoms, 20 k-points, bands at 4 k-points): 76 s on 32 vCPUs (AMD EPYC).", "r²SCAN single point with independent-particle optics, 2 runs (46 atoms, 3×3×3 k-mesh): 26 s (1 k-point for the optics, 78 empty bands) and 19 min (160 empty bands) on 16 vCPUs (AMD EPYC).", "Together these used 5.8 vCPU-hours."]}}